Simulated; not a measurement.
{"material": "amorphous Ta₅₁Ba₂₅Si₁₇Zr₇ oxide", "family": "optical oxide films and glasses", "design": {"base": "Ta", "second": "Si", "second_percent": 17, "third": "Ba", "third_percent": 25, "fourth": "Zr", "fourth_percent": 7}, "nominal_atomic_percent": {"Ba": 8.32, "O": 66.72, "Si": 5.66, "Ta": 16.97, "Zr": 2.33}, "method": "One cell of this glass, which learned potentials quenched from the melt and DFT then relaxed. One cell's values scatter about the glass's. Springs kept the hot anions from pairing. So fast a quench leaves more disorder than a real glass has, and the composition may really crystallise or unmix. VASP then calculated the cells in r²SCAN+rVV10 at one k-point, without spin. A learned potential proposes how the ions follow a strain or a field, and directions in which it slides are pinned. That can leave one cell's modulus a fifth too high. The moduli are Voigt's averages, an upper bound. Neighbours are counted within 1.32 times the cation's usual distance to its three nearest anions, and their means are over the cations. The mean bond length averages each kind of bond's median. The formation energy is from the elements' crystals and molecules, with no correction. The electrons' responses are plain r²SCAN's. The spectrum is of independent electrons on a finer mesh, with the empty bands raised by HSE06's shift. Tauc's line is fitted where α is 30,000 to 200,000 per cm, and no gap is given where it ends well below the cells' lowest transitions. The index is at 633 nm, from ε∞ in a finite field, with that spectrum's dispersion.", "check_against_measurements": {"summary": "Against measurements on dense films and bulk glasses of oxides and oxynitrides, this method's mean error, and its root-mean-square error in a change, were: density 1% low and 5% (45 cases); Young's modulus 18% low and 21% (29 cases); index 1% high and 3% (34 cases); dielectric constant κ 3% low and 37% (76 cases); Tauc gap 13% low and 23% (31 cases, and 1 with no value). Over amorphous materials of all sorts, they were 1% high and 2% for 50 bond lengths, and 1% high and 13% for 53 coordination numbers. No formation energy or thermal conductivity was compared.", "properties": {"density": {"bar": "met", "least_change_taken_as_resolved": "12%"}, "Young's modulus": {"bar": "missed, with an error in a change of 21% (23% among films), against a bar of 11% and 64% for predicting no change", "least_change_taken_as_resolved": "26%"}, "refractive index": {"bar": "missed, with an error in a change of 4.1% among films, against a bar of 3.5% and 19% for predicting no change", "least_change_taken_as_resolved": "7%"}, "dielectric constant κ": {"bar": "missed, with an error in a change of 37% (45% among films), against a bar of 15% and 90% for predicting no change", "least_change_taken_as_resolved": "57%"}, "Tauc gap": {"bar": "missed, with an error in a change of 23%, against a bar of 9% and 39% for predicting no change", "least_change_taken_as_resolved": "26%"}, "mean bond length": {"bar": "missed, with an error in a change of 2.7% among films, against a bar of 2% and 22% for predicting no change", "least_change_taken_as_resolved": "4%"}, "mean coordination number": {"bar": "missed, with an error in a change of 13% (15% among films), against a bar of 10% and 69% for predicting no change", "least_change_taken_as_resolved": "17%"}}}, "atoms_in_the_cell": {"Ba": 9, "O": 68, "Si": 5, "Ta": 18, "Zr": 2}, "density_g_per_cm3": 6.58, "youngs_modulus_gpa": 78.732, "mean_coordination": 6.206, "mean_bond_length_angstrom": 2.241, "formation_energy_ev_per_atom": -3.204, "static_dielectric_constant": 15.094, "refractive_index": 1.954, "tauc_gap_ev": 5.062, "bulk_modulus_gpa": 74.074, "shear_modulus_gpa": 29.758, "electronic_dielectric_constant": 3.696, "hse06_gap_between_levels_at_gamma_ev": 4.912, "failures": [], "structure_from_the_learned_potential": {"cubic_cell_side_angstrom": 11.559, "positions_angstrom": {"Ba": [[8.628, 3.831, 8.16], [8.555, 4.08, 4.189], [10.964, 9.018, 11.189], [1.017, 8.612, 6.514], [0.864, 3.383, 2.576], [8.862, 9.276, 4.326], [0.105, 1.6, 10.268], [5.836, 0.877, 2.24], [4.364, 1.581, 9.7]], "O": [[3.519, 3.18, 11.43], [0.561, 1.329, 6.271], [5.468, 6.484, 7.048], [11.171, 5.052, 4.041], [11.256, 8.084, 4.468], [7.232, 1.726, 0.315], [3.273, 3.701, 2.662], [10.462, 10.355, 6.133], [3.917, 5.873, 1.138], [8.354, 5.814, 6.153], [8.765, 10.396, 9.615], [5.808, 9.946, 8.34], [8.664, 8.591, 1.082], [4.793, 4.497, 4.773], [3.549, 10.147, 9.66], [5.748, 10.633, 5.768], [8.206, 11.559, 6.646], [8.428, 8.676, 7.183], [2.664, 9.875, 2.195], [6.92, 10.701, 0.209], [2.55, 5.024, 9.363], [10.3, 0.436, 8.081], [11.28, 6.406, 7.135], [9.561, 2.557, 6.171], [10.94, 6.596, 1.286], [3.144, 11.158, 5.283], [7.52, 6.29, 8.657], [4.045, 0.088, 0.426], [4.667, 1.667, 4.464], [8.57, 4.735, 1.594], [11.12, 4.339, 9.317], [10.459, 3.702, 0.148], [1.07, 3.821, 7.098], [9.162, 2.268, 2.073], [2.284, 8.221, 0.228], [2.176, 0.97, 3.391], [6.417, 8.899, 2.767], [9.091, 2.024, 10.306], [4.199, 7.73, 8.959], [2.069, 1.75, 8.459], [6.11, 3.772, 2.389], [4.299, 8.916, 4.475], [2.457, 6.354, 7.276], [2.8, 2.26, 5.84], [0.441, 6.624, 9.822], [6.919, 6.714, 0.972], [1.434, 10.868, 0.144], [6.923, 0.726, 9.151], [3.671, 9.417, 7.032], [5.249, 1.312, 7.153], [10.322, 0.766, 4.163], [6.674, 7.792, 5.11], [1.668, 6.831, 2.899], [4.433, 4.033, 7.55], [7.517, 4.276, 10.73], [4.825, 6.841, 3.231], [4.706, 8.919, 0.768], [8.236, 11.258, 2.745], [11.102, 9.235, 8.609], [9.648, 11.53, 0.339], [4.862, 5.47, 10.059], [6.832, 3.216, 6.086], [9.241, 6.838, 3.202], [6.679, 8.216, 10.549], [1.314, 4.912, 0.246], [9.359, 6.309, 10.991], [11.262, 10.401, 2.463], [0.237, 1.206, 1.511]], "Si": [[1.622, 2.304, 7.04], [5.626, 8.079, 3.924], [3.157, 1.114, 4.685], [4.268, 10.049, 5.637], [4.351, 9.257, 8.534]], "Ta": [[7.351, 7.08, 6.894], [6.512, 11.507, 7.396], [3.268, 10.039, 0.019], [8.544, 3.18, 0.333], [11.122, 5.417, 10.982], [8.833, 6.598, 1.374], [9.678, 10.095, 7.902], [3.138, 4.89, 11.203], [0.797, 5.432, 8.143], [10.294, 0.894, 6.128], [1.278, 11.261, 2.074], [9.796, 0.501, 2.3], [4.055, 5.903, 8.161], [8.12, 0.314, 10.701], [6.754, 8.886, 0.722], [11.335, 6.699, 3.302], [5.057, 3.067, 6.006], [4.69, 4.775, 2.867]], "Zr": [[6.726, 6.17, 10.469], [3.125, 7.732, 1.928]]}}, "structure_relaxed_by_dft": {"cubic_cell_side_angstrom": 11.421, "positions_angstrom": {"Ba": [[8.32, 3.712, 8.212], [8.581, 3.851, 4.254], [10.733, 8.911, 11.047], [1.107, 8.681, 6.466], [1.057, 3.388, 2.604], [8.85, 9.217, 4.304], [0.07, 1.683, 10.191], [5.803, 0.823, 2.205], [4.347, 1.412, 9.705]], "O": [[3.253, 3.017, 11.319], [0.647, 1.292, 6.182], [5.327, 6.487, 6.748], [11.033, 4.895, 4.044], [11.319, 8.033, 4.38], [6.811, 1.774, 0.056], [3.517, 3.633, 2.827], [10.449, 10.265, 6.083], [3.94, 5.69, 1.056], [8.166, 5.531, 6.129], [8.568, 10.319, 9.453], [5.879, 10.117, 8.227], [8.55, 8.595, 1.221], [5.563, 4.132, 4.49], [3.633, 9.954, 9.585], [5.732, 10.568, 5.618], [8.23, 0.006, 6.433], [8.376, 8.508, 7.048], [2.488, 9.584, 2.222], [6.76, 10.703, 0.172], [2.474, 4.877, 9.162], [10.193, 0.469, 8.057], [11.152, 6.446, 6.948], [9.582, 2.64, 6.31], [10.795, 6.564, 1.325], [3.052, 10.942, 5.328], [7.288, 6.24, 8.544], [3.817, 0.01, 0.61], [4.575, 1.502, 4.372], [8.386, 4.771, 1.763], [10.878, 4.325, 9.19], [10.085, 3.811, 0.248], [1.07, 3.843, 6.973], [8.723, 2.194, 2.026], [2.236, 7.994, 0.203], [2.094, 0.892, 3.382], [6.244, 8.916, 2.755], [8.885, 2.156, 10.323], [4.643, 7.611, 8.95], [2.066, 1.793, 8.407], [6.168, 3.624, 1.743], [4.239, 8.727, 4.492], [2.442, 6.445, 7.293], [2.809, 2.295, 5.735], [0.406, 6.577, 9.69], [6.763, 6.742, 0.99], [1.327, 10.644, 0.119], [6.973, 1.003, 8.836], [3.807, 9.217, 7.032], [4.785, 1.225, 7.111], [10.09, 0.957, 4.121], [6.719, 7.676, 4.957], [1.68, 6.463, 2.829], [4.484, 4.059, 7.228], [7.286, 4.471, 10.646], [4.841, 6.662, 3.202], [4.64, 8.725, 0.734], [8.127, 11.053, 2.687], [10.958, 9.123, 8.53], [9.481, 0.039, 0.291], [4.725, 5.269, 9.857], [6.777, 2.261, 6.167], [9.169, 6.809, 3.261], [6.766, 8.315, 10.423], [1.225, 4.836, 0.245], [9.21, 6.396, 10.917], [11.035, 10.311, 2.478], [0.191, 1.235, 1.531]], "Si": [[1.633, 2.329, 6.976], [5.571, 7.966, 3.878], [3.054, 1.013, 4.675], [4.276, 9.901, 5.621], [4.59, 9.175, 8.485]], "Ta": [[7.255, 6.939, 6.748], [6.477, 0.273, 7.114], [3.177, 9.801, 0.027], [8.073, 3.277, 0.441], [10.892, 5.361, 10.876], [8.694, 6.589, 1.428], [9.536, 9.971, 7.802], [3.026, 4.751, 10.997], [0.719, 5.45, 8.033], [10.196, 0.938, 6.111], [1.221, 11.083, 2.029], [9.631, 0.547, 2.253], [4.061, 5.836, 8.002], [7.981, 0.428, 10.505], [6.69, 8.907, 0.77], [11.207, 6.565, 3.318], [5.026, 2.827, 5.856], [4.961, 4.656, 2.669]], "Zr": [[6.436, 6.332, 10.32], [3.067, 7.5, 1.92]]}}, "run_times": ["melt and quench on the learned potential PET-MAD-S 1.6 (with VASP's single points, to correct its pressure), 6 runs (96 to 103 atoms): 7,665 to 8,490 s each on 4 vCPUs (AMD EPYC).", "r²SCAN+rVV10 relaxation in VASP, 6 runs (96 to 103 atoms): 441 to 2,565 s each on 16 vCPUs (AMD EPYC).", "r²SCAN response to a field in VASP, 4 runs (96 to 103 atoms): 2,294 to 2,976 s each on 16 vCPUs (AMD EPYC).", "r²SCAN+rVV10 force constants in VASP, 4 runs (96 to 103 atoms): 744 to 1,213 s each on 16 vCPUs (AMD EPYC).", "r²SCAN+rVV10 elastic constants in VASP, 6 runs (96 to 103 atoms): 1,038 to 4,842 s each on 16 vCPUs (AMD EPYC, Intel Xeon).", "HSE06 levels in VASP, 4 runs (96 to 103 atoms): 330 to 444 s each on 16 vCPUs (AMD EPYC).", "r²SCAN optical spectrum in VASP, 4 runs (96 to 103 atoms): 500 to 1,255 s each on 16 vCPUs (AMD EPYC)."]}